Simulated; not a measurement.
{"formula": "Sr3ZnIrO6", "space_group": "C2/c", "property": "phonon spectrum", "method": {"name": "harmonic phonons by finite displacements in r²SCAN", "program": "Our DFT code for the forces and phonopy 4.13 for the interpolation, with our own scripts for the force constants and sums", "known_error": "In our tests of r²SCAN, 11 of 136 crystals with a measured structure had an imaginary mode, and in 7 crystals whose lowest mode was at 20i to 73i cm⁻¹, VASP's lay within 9 cm⁻¹ of it."}, "notes": ["The force constants are from frozen waves at 6 distinct wavevectors, on a superlattice that is at least 13 Å across.", "The k-mesh stands for a supercell 43 Å across, and not the 48 or more that we aim at in a metal, to keep within our limits on one calculation's memory and time. The softest waves were calculated again with more k-points.", "The zone's boundary is listed only where a wave doubles the cell.", "The dispersion's lines are in the reciprocal axes of the conventional cell, and run from Γ up to the wave that doubles the primitive cell. A point with * is interpolated, which is least sure for the lowest branches, and can make a real mode imaginary. Without the LO–TO splitting, its longitudinal modes may be too low at ζ = 0, and any interpolated point is less sure.", "A negative frequency is an imaginary one.", "Wavevectors q are in the reciprocal axes of the conventional cell.", "The values leave out spin–orbit coupling.", "The remaining notes are on the crystal's structure and ground state.", "The ground state's two gaps alone don't show whether spin–orbit coupling has inverted the bands.", "The magnetic orders were compared without spin–orbit coupling, which is strong on Ir, and can change which is lowest.", "r²SCAN can choose the wrong magnetic order, or give one to a crystal that really has none."], "caution": "Some of these results are doubtful; see the notes after them.", "values": {"has_imaginary_modes": true, "most_imaginary_frequency_cm-1": -61, "most_imaginary_at": "q = (1, 0, 0)", "highest_frequency_cm-1": 657, "optical_frequencies_at_gamma_cm-1": [77, 90, 100, 111, 112, 113, 121, 122, 123, 124, 125, 126, 128, 138, 141, 149, 154, 162, 167, 169, 169, 172, 175, 183, 186, 193, 194, 197, 210, 222, 223, 237, 248, 264, 278, 288, 301, 313, 315, 323, 342, 343, 351, 355, 356, 378, 380, 384, 408, 430, 475, 500, 512, 527, 542, 561, 567, 571, 571, 573, 587, 610, 657], "frequencies_at_zone_boundary_cm-1": {"q = (1, 0, 0)": [-61, 66, 75, 86, 88, 90, 91, 102, 108, 111, 114, 119, 126, 127, 132, 137, 140, 146, 152, 156, 157, 161, 164, 165, 167, 176, 180, 181, 182, 183, 201, 207, 215, 226, 251, 252, 257, 278, 300, 304, 310, 327, 338, 338, 346, 348, 368, 368, 369, 373, 387, 411, 434, 463, 517, 535, 538, 549, 556, 557, 568, 578, 585, 602, 622, 627], "q = (1/2, 1/2, 1/2)": [54, 72, 73, 88, 90, 91, 99, 102, 109, 114, 115, 119, 122, 127, 132, 139, 142, 145, 146, 153, 159, 161, 165, 165, 173, 178, 182, 182, 187, 188, 198, 198, 209, 222, 228, 261, 268, 278, 291, 294, 318, 328, 334, 337, 345, 356, 361, 361, 378, 385, 389, 418, 430, 460, 505, 526, 536, 549, 554, 559, 567, 582, 594, 608, 614, 624], "q = (1/2, 1/2, 0)": [63, 65, 76, 77, 91, 93, 102, 105, 109, 109, 113, 119, 125, 128, 134, 138, 138, 139, 142, 144, 156, 159, 160, 164, 173, 177, 186, 189, 191, 193, 201, 205, 210, 212, 243, 251, 282, 284, 295, 302, 312, 324, 335, 338, 340, 352, 361, 367, 375, 376, 388, 392, 454, 458, 510, 532, 537, 545, 548, 559, 566, 578, 583, 584, 625, 641], "q = (0, 0, 1/2)": [68, 68, 78, 78, 92, 92, 105, 105, 111, 111, 122, 122, 130, 130, 135, 135, 135, 135, 143, 143, 159, 159, 163, 163, 178, 178, 188, 188, 193, 193, 196, 196, 208, 208, 245, 245, 279, 279, 297, 297, 311, 311, 342, 342, 348, 348, 365, 365, 380, 380, 392, 392, 455, 455, 510, 510, 536, 536, 561, 561, 570, 570, 599, 599, 627, 627], "q = (1, 0, 1/2)": [71, 71, 98, 98, 101, 101, 105, 105, 110, 110, 115, 115, 123, 123, 126, 126, 148, 148, 152, 152, 159, 159, 162, 162, 174, 174, 179, 179, 186, 186, 190, 190, 199, 199, 234, 234, 298, 298, 301, 301, 317, 317, 333, 333, 351, 351, 369, 369, 378, 378, 391, 391, 451, 451, 535, 535, 545, 545, 556, 556, 582, 582, 597, 597, 609, 609]}, "dispersion_cm-1": {"(ζ, 0, 0)": {"ζ = 0": [0, 0, 0, 77, 90, 100, 111, 112, 113, 121, 122, 123, 124, 125, 126, 128, 138, 141, 149, 154, 162, 167, 169, 169, 172, 175, 183, 186, 193, 194, 197, 210, 222, 223, 237, 248, 264, 277, 288, 301, 313, 315, 323, 342, 343, 351, 355, 356, 378, 380, 384, 408, 430, 475, 500, 512, 527, 542, 561, 567, 571, 571, 573, 587, 610, 657], "ζ = 1/2*": [38, 50, 79, 84, 93, 99, 101, 103, 107, 114, 115, 119, 125, 127, 133, 137, 138, 143, 148, 148, 152, 153, 164, 164, 172, 178, 186, 189, 190, 196, 199, 204, 207, 219, 246, 248, 272, 295, 299, 303, 304, 309, 330, 343, 344, 357, 367, 368, 372, 376, 389, 389, 451, 461, 520, 523, 528, 539, 553, 561, 570, 575, 580, 606, 607, 647], "ζ = 1": [-61, 66, 75, 86, 88, 90, 91, 102, 108, 111, 114, 119, 126, 127, 132, 137, 140, 146, 152, 156, 157, 161, 164, 165, 167, 176, 180, 181, 182, 183, 201, 207, 215, 226, 251, 252, 257, 278, 300, 304, 310, 327, 338, 338, 346, 348, 368, 368, 369, 373, 387, 411, 434, 463, 517, 535, 538, 549, 556, 557, 568, 578, 585, 602, 622, 627]}, "(0, ζ, 0)": {"ζ = 0": [0, 0, 0, 77, 90, 100, 111, 112, 113, 121, 122, 123, 124, 125, 126, 128, 138, 141, 149, 154, 162, 167, 169, 169, 172, 175, 183, 186, 193, 194, 197, 210, 222, 223, 237, 248, 264, 277, 288, 301, 313, 315, 323, 342, 343, 351, 355, 356, 378, 380, 384, 408, 430, 475, 500, 512, 527, 542, 561, 567, 571, 571, 573, 587, 610, 657], "ζ = 1/2*": [-5, 49, 69, 86, 88, 95, 97, 101, 109, 114, 114, 122, 125, 129, 132, 134, 137, 139, 145, 147, 157, 161, 167, 169, 172, 177, 181, 182, 189, 198, 204, 206, 212, 226, 236, 247, 273, 282, 289, 306, 308, 325, 332, 334, 345, 350, 360, 364, 367, 378, 388, 410, 431, 470, 510, 526, 533, 551, 553, 563, 570, 571, 574, 591, 619, 644], "ζ = 1": [-61, 66, 75, 86, 88, 90, 91, 102, 108, 111, 114, 119, 126, 127, 132, 137, 140, 146, 152, 156, 157, 161, 164, 165, 167, 176, 180, 181, 182, 183, 201, 207, 215, 226, 251, 252, 257, 278, 300, 304, 310, 327, 338, 338, 346, 348, 368, 368, 369, 373, 387, 411, 434, 463, 517, 535, 538, 549, 556, 557, 568, 578, 585, 602, 622, 627]}, "(0, 0, ζ)": {"ζ = 0": [0, 0, 0, 77, 90, 100, 111, 112, 113, 121, 122, 123, 124, 125, 126, 128, 138, 141, 149, 154, 162, 167, 169, 169, 172, 175, 183, 186, 193, 194, 197, 210, 222, 223, 237, 248, 264, 277, 288, 301, 313, 315, 323, 342, 343, 351, 355, 356, 378, 380, 384, 408, 430, 475, 500, 512, 527, 542, 561, 567, 571, 571, 573, 587, 610, 657], "ζ = 1/4*": [35, 39, 65, 83, 91, 95, 106, 108, 109, 117, 120, 121, 126, 126, 130, 131, 132, 148, 149, 152, 158, 162, 167, 167, 178, 179, 182, 183, 192, 192, 196, 209, 213, 214, 242, 247, 268, 286, 288, 297, 304, 321, 329, 344, 350, 352, 352, 362, 377, 380, 386, 403, 438, 470, 503, 513, 530, 540, 561, 562, 565, 575, 589, 592, 612, 649], "ζ = 1/2": [68, 68, 78, 78, 92, 92, 105, 105, 111, 111, 122, 122, 130, 130, 135, 135, 135, 135, 143, 143, 159, 159, 163, 163, 178, 178, 188, 188, 193, 193, 196, 196, 208, 208, 245, 245, 279, 279, 297, 297, 311, 311, 342, 342, 348, 348, 365, 365, 380, 380, 392, 392, 455, 455, 510, 510, 536, 536, 561, 561, 570, 570, 599, 599, 627, 627]}}, "density_of_states": {"bin_width_cm-1": 40, "percent_of_modes": [1, 4, 13, 16, 14, 5, 3, 7, 8, 8, 2, 2, 2, 7, 6, 3, 1], "percent_imaginary": 0.1}, "mean_frequency_cm-1": null, "zero_point_energy_meV_per_atom": null, "vibrational_entropy_J_per_K_mol_atoms": null, "isochoric_heat_capacity_J_per_K_mol_atoms": null}, "structure": {"cell": {"a": 9.481, "b": 9.604, "c": 6.592, "beta": 92.91}, "sites": [["Sr", "4e", 0, 0.1135, 0.25], ["Sr", "8f", 0.1804, 0.4316, 0.3852], ["Zn", "4e", 0, 0.7463, 0.25], ["Ir", "4c", 0.25, 0.25, 0], ["O", "8f", 0.0564, 0.3447, 0.0268], ["O", "8f", 0.1286, 0.0899, 0.903], ["O", "8f", 0.2339, 0.3197, 0.7148]], "relaxed_in": "r²SCAN", "starting_structure": "a calculated one from the Materials Project"}, "measured": ["The measured heat capacity is 20.45 J/(K·mol of atoms), at room temperature, by calorimetry, for the crystal whose published structure has space group R-3c (McClarty et al., arXiv:1610.00038, 2016).", "A measured heat capacity is at constant pressure, and so tends to lie above one at constant volume. It also includes any share of the spins and of the conduction electrons."], "ground_state": {"method": "r²SCAN", "program": "our DFT code", "energy_above_hull_meV_per_atom": 0, "magnetic_order": "ferromagnetic"}, "notes_on_the_results": {"notes": ["Those differ slightly, which adds to the error of any difference between the runs, and can by itself fail a check.", "With so small a gap the electrons are smeared by 0.15 eV, as a metal's are, which can put some of them across it.", "The band gap in r²SCAN is too small for Born charges, so the LO–TO splitting is left out near Γ, and the top of each band of modes may be too low. So may the highest frequency, and any gap between the bands may be too wide or not be real.", "There are imaginary modes at 1 of the 6 wavevectors that were calculated. The lowest calculated mode is 61i cm⁻¹ at the zone-boundary point q = (1, 0, 0). It has 73% of its kinetic energy on O, 17% on Sr and 10% on Zn. O moves furthest. So the crystal would distort at 0 K, unless zero-point motion prevents it. Heat can make such a structure stable, which harmonic phonons can't show.", "The sums over the modes don't count as values, since they need every mode to be real. With every imaginary mode, which is 0.1% of all, taken as a real one of the same size, the sums over the zone give a mean frequency of 279 cm⁻¹, a zero-point energy of 51.9 meV per atom, and at 298 K an entropy of 24.8 and a heat capacity of 20.9 J/(K·mol of atoms). The lowest gap in the spectrum runs from 418 to 430 cm⁻¹.", "The forces are those of its calculated ferromagnetic order at 0 K.", "The remaining notes are on the crystal's structure and ground state.", "The crystal's relaxation began in space group R-3c with 22 atoms in the primitive cell, and didn't keep that symmetry.", "Without a U, the gap in r²SCAN of a compound with moments on an open d shell can be several times too narrow."]}, "run_times": {"this_property": ["Our DFT code, r²SCAN single point, 162 runs (spin-polarised): from 55 s (22 atoms, 240 k-points) to 12 min (44 atoms, 120 k-points) on 16 vCPUs, summing to 13 h.", "Our DFT code, r²SCAN single point, 19 runs (44 atoms, 288 k-points, spin-polarised): 26 to 64 min each on 16 vCPUs, summing to 13 h.", "phonopy, phonon spectrum and thermal properties from given force constants (22 atoms): 3 s on 4 vCPUs (Intel Xeon).", "phonopy, phonon density of states from given force constants (22 atoms): 2 s on 4 vCPUs (Intel Xeon).", "phonopy, phonon dispersion from given force constants (22 atoms): 1 s on 4 vCPUs (Intel Xeon).", "Together these used 411 vCPU-hours."]}}